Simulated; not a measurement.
{"formula": "BiOBr", "space_group": "P4/nmm", "property": "the optical frequencies, with the atoms that move in each", "method": {"name": "lattice dynamics at Γ, starting from the crystal as relaxed in r²SCAN+D4", "program": "our DFT code", "run_in": "r²SCAN+D4", "as_run": ["Our DFT code calculated the vibrations at Γ from displacements in r²SCAN+D4, for the relaxed crystal."], "in_general": "The harmonic frequencies at the zone centre of the primitive cell are calculated in the ground state's own method and magnetic order, for a metal or an insulator. They leave out the longitudinal shift, anharmonicity and the rest of the zone, so they can't show that a crystal is stable. Against 15 or more crystals' measurements, r²SCAN's and HSE06's highest frequency was typically 2 or 3% off, more if soft. Our DFT code gives the force constants, or VASP the forces on displaced atoms, from which our own scripts take them. The scripts impose the crystal's symmetry and the acoustic sum rule, and find the modes."}, "notes": ["Our DFT code calculated the vibrations at Γ from displacements in r²SCAN+D4, for the relaxed crystal."], "values": {"lowest_optical_vibration_at_Γ_in_cm⁻¹": 58, "highest_vibration_at_Γ_without_the_longitudinal_shift_in_cm⁻¹": 474}, "structure": {"origin_choice": 2, "cell": {"a": 3.919, "c": 8.274}, "sites": [["Bi", "2c", 0.25, 0.25, 0.1506], ["O", "2a", 0.75, 0.25, 0], ["Br", "2c", 0.25, 0.25, 0.6607]], "relaxed_in": "r²SCAN+D4", "starting_structure": "a measured one from the Crystallography Open Database"}, "notes_on_the_results": {"notes": ["Optical vibrations at Γ in cm⁻¹, each with the element that has the largest share of its kinetic energy: 58 (×2, 70% Br), 65 (×2, 99% Bi), 86 (×2, 98% Br), 105 (73% Br), 113 (83% Br), 166 (83% Bi), 268 (×2, 94% O), 386 (100% O), 433 (×2, 100% O), 474 (94% O). In a polar crystal these are the transverse frequencies.", "Each element's frequency in cm⁻¹, if one of its atoms moved in every primitive cell, all in step, with the other atoms held, as a root mean square over sites and directions: Bi 94, O 381 and Br 91. That leaves out the forces between an atom and its own copies, the nearest 3.9 Å away, so an atom that moved alone could be far faster. The root mean square of all the frequencies at Γ, with the three acoustic ones as zero, is 233 cm⁻¹."]}, "run_times": {"this_calculation": ["Our DFT code, r²SCAN+D4 finite-difference Γ-point phonons with their ground state (6 atoms, 128 k-points): 14 s on 16 vCPUs (Intel Xeon)."]}}